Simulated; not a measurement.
{"material": "Ruddlesden–Popper Sr₄Ti₃O₁₀ with 1 Hf for Ti in 2 formula units, stress-free", "wanted": "its permittivity, soft modes and gap, as a capacitor's dielectric", "series": ["Ruddlesden–Popper Sr₄Ti₃O₁₀ with 1 M for Ti in 2 formula units, stress-free: M changes", "Ruddlesden–Popper Sr₄Ti₃O₁₀ with n times 1 Hf for Ti, in the lowest arrangement found, stress-free: the share changes"], "method": "Plane-wave PAW DFT in VASP 6.6.1 (a patched build, r10), at 0 K and without spin, in a neutral periodic cell, Sr₈Ti₅HfO₂₀. It has a cutoff of 600 eV, mostly the GW potentials, a correction for Pulay stress, and 16 k-points, moved a quarter of a step off Γ. The learned potential PET-MAD relaxed all 2 distinct arrangements of the added and missing atoms. It then searched for distortions from 35 shaken starts, and PBEsol relaxed its lowest 2 minima and went on from the lowest. Each functional relaxed the atoms and the lattice itself, and went on downhill wherever a vibration at Γ was unstable, alone or with a strain, whose stiffness was taken from the learned potential. So only distortions with this cell's period were tried. Force constants are by central differences: along all 99 directions in PBEsol, and along the soft and polar ones (21 in r²SCAN+rVV10 and 23 in the LDA) in the others, with PBEsol's between the rest. Optical permittivities and Born charges are by perturbation theory, which VASP doesn't have for meta-GGAs. So each permittivity that is labelled r²SCAN+rVV10 has that functional's structure and forces, but PBEsol's optical part and Born charges on that structure. For fields of 1 MV/cm, the atoms are relaxed at fixed strain under the field's forces on their zero-field Born charges, with the symmetry that the field leaves. Gaps are on a finer mesh through Γ. A hybrid's is for the r²SCAN+rVV10 structure, as PBEsol's gap there plus the hybrid's change from it on a coarse mesh. The dielectric-dependent hybrid is PBE0 with its share of exact exchange set to 1 over PBEsol's mean optical permittivity there.", "definitions": "Permittivities are relative and at fixed strain, for one domain with classical ions at 0 K, and have no part from moving walls, hopping defects or carriers. a, b and c are the conventional axes of the ideal Ruddlesden–Popper structure, as this cell deforms them. Where it shears them, values along a, b and c are along the three perpendicular directions that lie nearest to them. A mean is a third of the trace. A numerical range is for every force constant being 0.1 eV/Å² stiffer or softer, and a permittivity is given as over a value where a direction that carries a dipole is too flat to resolve. The permittivity between two fields is the change in electric displacement over the change in field, each applied to the relaxed cell. An axis's soft mode is the lowest transverse vibration that gives at least a tenth of the ions' permittivity along it, or else the one that gives most. Where several give about a tenth, a slight change in the forces can change which that is. A negative frequency is an imaginary one. A polar distortion is one that allows a polarisation which the ions on their ideal sites wouldn't, and may be only a dopant's off-centring. Shifts are from the nearest ideal sites, less the anions' mean shift. Their polarisation has no part from the electrons, and includes that of the atoms that move around a dopant or vacancy, which isn't ferroelectricity. Space groups hold within 0.012 Å, and coordinations are Hoppe's effective ones. A cell's framework is the bonds of the cations on Ti's sites, up to 1.3 times each one's mean length. The cell counts as its phase while it keeps most of the ideal framework's bonds, gains few others, and keeps roughly its shape, so it may be tilted, distorted, or rebuilt around a dopant.", "known_errors": ["Against measurements, where the first method is judged by marks that were set beforehand. In these checks alone, a cell with any polar distortion counts as having a 1/ε of 0, since none of the measured crystals is ferroelectric.", "1/ε of titanates and KTaO₃ at room temperature, in r²SCAN+rVV10, PBEsol and the LDA: 5 values are off by a mean 46%, 61% and 32%, or with signs −43%, −61% and −12% (mark 20%). That misses. Scored again afterwards, with each polar cell's own permittivity: 5 values are off by a mean 36%, 42% and 32%, or with signs −33%, −41% and −12%.", "1/ε of rutile, titanates and BaZrO₃ under 50 K, in r²SCAN+rVV10, PBEsol and the LDA: 6 values are off by a mean 32%, 49% and 31%, or with signs −27%, −49% and −2.7% (mark 20%). That misses.", "1/ε between undoped oxides or their axes, in r²SCAN+rVV10, PBEsol and the LDA: 20 changes are off by 23%, 24% and 26% of their mean size (mark 50%); the sign is right in 20, 20 and 20 of 20 (mark 80%). That passes. Scored again afterwards, with each polar cell's own permittivity: 20 changes are off by 24%, 26% and 26% of their mean size; the sign is right in 20, 19 and 20 of 20.", "1/ε with doping or alloying, in rutile, perovskites and MgO, where Al in rutile has only a sign, in r²SCAN+rVV10, PBEsol and the LDA: 7 changes are off by 132%, 122% and 136% of their mean size (mark 50%); the sign is right in 8, 5 and 7 of 10 (mark 80%). That misses. Scored again afterwards, with each polar cell's own permittivity: 7 changes are off by 62%, 72% and 63% of their mean size; the sign is right in 8, 6 and 7 of 10.", "Whether a crystal, alloy or strained film is ferroelectric when cold, in r²SCAN+rVV10, PBEsol and the LDA: it's right in 17, 15 and 17 of 19 (mark 80%). That passes.", "SrTiO₃'s permittivity between ±1 MV/cm at room temperature, from a fit that is probably extrapolated, and which of two directions in rutile a field lowers more, in r²SCAN+rVV10, PBEsol and the LDA: 1 value is off by 39%, 54% and 17%, or with signs 39%, 54% and 17% (mark 30%); the sign is right in 1, 1 and 1 of 1 (mark 100%). That misses.", "Undoped oxides' soft modes at room temperature, in r²SCAN+rVV10, PBEsol and the LDA: 11 values are off by a mean 17%, 27% and 15%, or with signs −14%, −27% and −9% (mark 15%). That misses.", "Undoped oxides' lattice constants at room temperature, in r²SCAN+rVV10, PBEsol and the LDA: 12 values are off by a mean 0.2%, 0.3% and 1.2%, or with signs −0.2%, −0.3% and −1.2% (mark 0.5%). That passes.", "Undoped oxides' optical permittivity, which for the first method is PBEsol's on its structure, in r²SCAN+rVV10, PBEsol and the LDA: 7 values are off by a mean 15%, 16% and 15%, or with signs 15%, 16% and 15% (mark 10%). That misses.", "Undoped oxides' gaps, mostly optical ones, in HSE06, the dielectric-dependent hybrid, r²SCAN+rVV10, PBEsol and the LDA: 18 values are off by a mean 8%, 6%, 29%, 42% and 40%, or with signs −2.6%, 3.0%, −29%, −42% and −40% (mark 10%); 11 changes are off by 38%, 20%, 38%, 48% and 43% of their mean size (mark 50%); the sign is right in 10, 11, 10, 9 and 10 of 11 (mark 80%). That passes.", "A ferroelectric cell's permittivity is that of one frozen domain. So a dopant or strain that makes it more polar can lower it here, and yet raise it at room temperature, by bringing the Curie point nearer. No such permittivity has a check against measurements.", "A finer k-mesh moved a soft mode's force constant by up to 0.1 eV/Å² in rutile, anatase and SrTiO₃, which is about 3% of a permittivity of 100, and 30% of one of 1,000. Equivalent axes can differ by as much. Four cases were repeated whole on finer meshes, which moved their gaps by under 1%.", "In the first 63 repeats in Quantum ESPRESSO, with other potentials, PBEsol's 1/ε differed by a median 3%. Soft crystals differed more: KTaO₃'s permittivity was about 330 here and 2,500 there, and BaO's 109 and 75.", "A doped cell is one arrangement, and not an average over them. So the arrangement, and the cell's shape, can decide the sign of a change, and of a trend with the share.", "The learned potential slightly favours polar forms. Of the first 135 cells that were searched again from another seed, two ended lower, by 1 and 4 meV per formula unit. "], "static_permittivity_along_a_b_c": {"r²SCAN+rVV10": [158, 158, 43.5], "PBEsol": [228, 226, 47.7], "LDA": [121, 121, 38.4]}, "mean_static_permittivity": {"r²SCAN+rVV10": 120, "PBEsol": 167, "LDA": 93.2}, "optical_permittivity_along_a_b_c": {"PBEsol on the r²SCAN+rVV10 structure": [5.45, 5.45, 5.28], "PBEsol": [5.44, 5.44, 5.29], "LDA": [5.46, 5.46, 5.31]}, "along a (the most polarisable axis in PBEsol)": {"static_permittivity's_numerical_range": {"r²SCAN+rVV10": [146, 173], "PBEsol": [202, 263], "LDA": [113, 130]}, "permittivity_between_fields_of_±1_MV_per_cm": {"r²SCAN+rVV10": 112, "PBEsol": 132, "LDA": 102}, "polarisation_gained_in_each_field_uC_per_cm2": {"r²SCAN+rVV10": [9.86, 9.86], "PBEsol": [11.64, 11.64], "LDA": [8.91, 8.91]}, "energy_stored_in_each_field_J_per_cm3": {"r²SCAN+rVV10": [4.22, 4.22], "PBEsol": [4.66, 4.66], "LDA": [4.1, 4.1]}}, "soft_mode_along_a_b_c_per_cm": {"r²SCAN+rVV10": [79, 80, 125], "PBEsol": [70, 70, 121], "LDA": [97, 116, 132]}, "its_share_of_the_ions'_permittivity": {"r²SCAN+rVV10": [0.18, 0.17, 0.11], "PBEsol": [0.26, 0.22, 0.23], "LDA": [0.1, 0.51, 0.18]}, "the_cell's_lowest_and_highest_optical_vibration_per_cm": {"PBEsol": [31, 826]}, "gap_eV": {"r²SCAN+rVV10": 2.34, "PBEsol": 1.92, "LDA": 1.92, "HSE06": 3.46, "dielectric-dependent hybrid": 3.6}, "dielectric-dependent_hybrid's_share_of_exact_exchange": 0.185, "space_group": {"r²SCAN+rVV10": "C2/m", "PBEsol": "C2/m", "LDA": "C2/m"}, "a_b_c_A": {"r²SCAN+rVV10": [3.911, 3.911, 28.376], "PBEsol": [3.906, 3.906, 28.304], "LDA": [3.868, 3.868, 28.063]}, "angles_deg": {"r²SCAN+rVV10": [90.0, 90.0, 90.0], "PBEsol": [90.0, 90.0, 90.0], "LDA": [90.0, 90.0, 90.0]}, "volume_per_formula_unit_A3": {"r²SCAN+rVV10": 217.07, "PBEsol": 215.92, "LDA": 209.91}, "mean_polar_shift_of_Ti_along_a_b_c_A": {"r²SCAN+rVV10": [0.0, 0.0, 0.0], "PBEsol": [0.0, 0.0, 0.0], "LDA": [0.0, 0.0, 0.0]}, "mean_angle_at_the_anions_that_join_octahedra_deg": {"r²SCAN+rVV10": 173.3, "PBEsol": 172.7, "LDA": 172.3}, "what_explains_them_in_r²SCAN+rVV10": {"by_element": {"Sr": {"mean_bond_A": 2.698, "shortest_bond_A": 2.466, "coordination": 9.7, "largest_shift_A": 0.08, "mean_PBEsol_born_charge_along_a_b_c_e": [2.45, 2.44, 2.68]}, "Ti": {"mean_bond_A": 1.957, "shortest_bond_A": 1.935, "coordination": 6.0, "largest_shift_A": 0.11, "mean_PBEsol_born_charge_along_a_b_c_e": [6.92, 6.93, 6.04]}, "Hf": {"mean_bond_A": 2.053, "shortest_bond_A": 2.05, "coordination": 6.0, "largest_shift_A": 0.0, "mean_PBEsol_born_charge_along_a_b_c_e": [6.4, 6.4, 5.92]}, "O": {"largest_shift_A": 0.39, "mean_PBEsol_born_charge_along_a_b_c_e": [-3.03, -3.03, -2.88]}}, "framework's_bonds": {"ideal": 36, "lost": 0, "new": 0}, "valence_edge": {"over_the_mean_potential_at_the_oxygen_cores_eV": 121.97, "elements'_shares": {"O": 0.98}}, "conduction_edge": {"over_the_mean_potential_at_the_oxygen_cores_eV": 124.31, "elements'_shares": {"Ti": 0.95}}}, "changes": {"from": "Ruddlesden–Popper Sr₄Ti₃O₁₀, stress-free", "1000 over the mean static permittivity": {"r²SCAN+rVV10": 2.9, "PBEsol": 4.0, "LDA": 4.0, "methods_agree_on_the_sign": "yes"}, "the permittivity between fields of ±1 MV/cm along the most polarisable axis": {"r²SCAN+rVV10": -35.0, "PBEsol": -40.0, "LDA": -33.0, "methods_agree_on_the_sign": "yes"}, "the gap, in eV": {"r²SCAN+rVV10": 0.07, "PBEsol": 0.05, "LDA": 0.04, "HSE06": 0.06, "dielectric-dependent hybrid": 0.15, "methods_agree_on_the_sign": "yes"}}, "r²SCAN+rVV10_structure": {"cell_A": [[3.911, 3.911, 0.0], [3.912, -3.911, 0.0], [-1.956, -1.956, -14.188]], "fractional_positions": {"Sr": "0.2029 0.5000 0.4058; 0.0719 0.5000 0.1439; 0.7032 0.0000 0.4065; 0.2968 0.0000 0.5935; 0.5720 0.0000 0.1440; 0.4280 0.0000 0.8560; 0.7971 0.5000 0.5942; 0.9281 0.5000 0.8561", "Ti": "0.3580 0.5000 0.7160; 0.1408 0.0000 0.2816; 0.8592 0.0000 0.7184; 0.0000 0.0000 0.0000; 0.6420 0.5000 0.2840", "Hf": "0.5000 0.5000 0.0000", "O": "0.1133 0.2463 0.7193; 0.1060 0.7464 0.7193; 0.2898 0.5000 0.5796; 0.4275 0.5000 0.8549; 0.3941 0.2463 0.2807; 0.6133 0.2536 0.7193; 0.2096 0.0000 0.4192; 0.7904 0.0000 0.5808; 0.0706 0.0000 0.1413; 0.9294 0.0000 0.8587; 0.1937 0.2913 0.0000; 0.3867 0.7464 0.2807; 0.6059 0.7537 0.7193; 0.2913 0.8063 0.0000; 0.8867 0.7537 0.2807; 0.8940 0.2536 0.2807; 0.7102 0.5000 0.4204; 0.5725 0.5000 0.1451; 0.8063 0.7087 0.0000; 0.7087 0.1937 0.0000"}}, "run_times": ["a search with the learned potential PET-MAD (34 atoms): 141 s on 16 vCPUs (AMD EPYC).", "PBEsol relaxation in VASP, 3 runs (34 atoms): 367 to 709 s each on 32 vCPUs (AMD EPYC).", "PBEsol forces on displaced atoms in VASP, 6 runs (34 atoms): 1,082 to 2,243 s each on 32 vCPUs (AMD EPYC, Intel Xeon).", "r²SCAN+rVV10 relaxation in VASP (34 atoms): 1,336 s on 32 vCPUs (AMD EPYC).", "PBEsol permittivity and Born charges by perturbation theory in VASP, 2 runs (34 atoms): 1,953 to 2,188 s each on 32 vCPUs (AMD EPYC).", "r²SCAN+rVV10 forces on displaced atoms in VASP, 7 runs (34 atoms): 646 to 1,596 s each on 32 vCPUs (AMD EPYC, Intel Xeon).", "r²SCAN+rVV10 relaxation under constant forces in VASP, 2 runs (34 atoms): 1,242 to 1,763 s each on 32 vCPUs (AMD EPYC).", "r²SCAN+rVV10 levels on a fine mesh in VASP (34 atoms): 430 s on 32 vCPUs (AMD EPYC).", "PBEsol relaxation under constant forces in VASP (34 atoms): 1,048 s on 32 vCPUs (Intel Xeon).", "PBEsol levels on a fine mesh in VASP, 2 runs (34 atoms): 135 to 279 s each on 32 vCPUs (AMD EPYC, Intel Xeon).", "LDA relaxation in VASP (34 atoms): 737 s on 32 vCPUs (Intel Xeon).", "LDA forces on displaced atoms in VASP, 4 runs (34 atoms): 197 to 1,908 s each on 32 vCPUs (AMD EPYC, Intel Xeon).", "LDA permittivity and Born charges by perturbation theory in VASP (34 atoms): 1,574 s on 32 vCPUs (AMD EPYC).", "LDA relaxation under constant forces in VASP (34 atoms): 712 s on 32 vCPUs (AMD EPYC).", "LDA levels on a fine mesh in VASP (34 atoms): 340 s on 32 vCPUs (AMD EPYC).", "HSE06 single point in VASP (34 atoms): 2,608 s on 32 vCPUs (AMD EPYC).", "dielectric-dependent hybrid single point in VASP (34 atoms): 2,221 s on 32 vCPUs (AMD EPYC)."]}